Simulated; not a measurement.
{"formula": "Mg(BF4)2", "space_group": "C2/m", "property": "large polarons", "method": {"name": "r²SCAN+rVV10, by Fröhlich's model and Feynman's solution of it, from the band masses, the Born charges and the vibrations at Γ, with the response to a field in r²SCAN", "program": "dft", "known_error": "In our tests on six simple semiconductors and halides, the electrons' coupling lay within 20% of the value that follows from measurements in five (listed by Devreese, arXiv:cond-mat/0004497) and was half of it in CuCl (whose measured phonon we took from memory), and holes, edges of d or f bands and compounds of Pb, Bi or Po weren't tested."}, "notes": ["Masses are in electron masses, at the polar phonons' energy from each band edge, and α is the Fröhlich coupling. The model leaves out short-range forces, which can trap a carrier whatever its α.", "Here k is in the reciprocal vectors of the cell that is given.", "The remaining notes are on the crystal's structure and ground state.", "The gap of a halide in r²SCAN+rVV10 is typically 25 to 35% too narrow, by our tests."], "caution": "Some of these results are doubtful; see the notes after them.", "values": {"electron_frohlich_coupling": 2.82, "electron_polaron_binding_meV": 244, "electron_polaron_mass_m_e": 1.1, "hole_frohlich_coupling": null, "hole_polaron_binding_meV": null, "hole_polaron_mass_m_e": null, "mean_longitudinal_polar_phonon_meV": 83}, "structure": {"cell": {"a": 8.75, "b": 5.094, "c": 5.433, "beta": 89.83}, "sites": [["Mg", "2a", 0, 0, 0], ["B", "4i", 0.3407, 0, 0.2979], ["F", "4i", 0.2017, 0, 0.1639], ["F", "4i", 0.3171, 0, 0.543], ["F", "8j", 0.0748, 0.2758, 0.777]], "relaxed_in": "r²SCAN+rVV10", "starting_structure": "a calculated one, made by putting other elements into a structure from the Materials Project or the Crystallography Open Database and relaxing it with the learned potential PET-OMat"}, "ground_state": {"method": "r²SCAN+rVV10", "program": "dft", "energy_above_hull_meV_per_atom": 0, "magnetic_order": "none"}, "notes_on_the_results": {"notes": ["ε∞ is 1.82 and ε₀ is 3.57, and 1/ε∞ − 1/ε₀, as a mean over directions, is 0.267. The longitudinal polar modes that screen most lie between 49 and 158 meV. One mean stands for them only roughly.", "Electrons, at Γ: the conductivity mass is 0.63, and α uses ⟨√m⟩² = 0.63. Summed over the polar modes, α is 2.82, and with a mean phonon of 83 meV the length √(ħ/2mω) is 8.5 Å. The polaron is bound by 244 meV, and its mass is 1.1.", "Holes, at the zone-boundary point k = (0, 0, 0.5): the conductivity mass is 8.0, and α uses ⟨√m⟩² = 9.6. Summed over the polar modes, α is 11.00, and with a mean phonon of 83 meV the length √(ħ/2mω) is 2.2 Å. The polaron is bound by 1310 meV, and its mass is 3000. With the band's anisotropy, the coupling is taken to add to the polaron's mass as α = 12.73 would in a round band. By direction and band, the masses run from about 5.7 to 39 or more, so one mass stands for them only roughly. The polaron's binding and mass are unsure, since so strongly coupled a carrier may well trap itself and hop, which a large polaron's model doesn't describe. None of these numbers for the holes counts as a value, since in r²SCAN+rVV10 another valley at a point near k = (0.59, 0, −0.15), or a flat stretch of the band, lies within 0.05 eV of their edge, and the model leaves that out."]}, "run_times": {"this_property": ["r²SCAN+rVV10 finite-difference Γ-point phonons with their ground state (11 atoms, 72 k-points): 30 s on 16 vCPUs (AMD EPYC).", "r²SCAN DFPT permittivity and Born charges with their ground state (11 atoms, 72 k-points, further k-points of its own for the field's response): 6 s on 16 vCPUs (AMD EPYC).", "r²SCAN+rVV10 single point with band energies, 2 runs (11 atoms, 72 k-points, bands at 105 k-points): 5 s each on 16 vCPUs (AMD EPYC).", "r²SCAN+rVV10 single point with band energies, 3 runs (11 atoms, 72 k-points): from 7 s (bands at 9 k-points) to 10 s (bands at 35 k-points) on 4 vCPUs (AMD EPYC), summing to 25 s.", "Together these used 14 vCPU-minutes."]}}